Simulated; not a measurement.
{"formula": "MgPdAu6", "space_group": "P-6m2", "property": "orbital make-up of the electronic states", "method": {"name": "r²SCAN, with Löwdin's projections of the states", "program": "our DFT code", "known_error": "In our tests on 61 crystals, our DFT code and VASP agreed within 0.05 eV on a centre and 1 point on a share nine times in ten, but another choice of orbitals often changes a share by 10 to 60% of itself, and typically moves a centre by 0.1 eV, or by 0.3 for an early metal's d and 0.7 for a metal's p."}, "notes": ["Our DFT code projects the states on free atoms' orbitals, made orthogonal by Löwdin's method, and our own script averages over energy, so counts and shares are approximate.", "A shell's centre is the mean energy of the middle 80% of its filled states, over all its element's atoms, and its marks are the means around their 10% and 90% points. Its count includes its share of the bonds, so a formally empty shell has one too.", "Energies are from the Fermi level, and states are counted down to −12 eV. A shell may have gaps between its marks, so its centre is a mean and needn't be a level. Weight in a distant band can pull a mark far out, and the centre too.", "Densities of states are of both spins, and are converged to about 5%, except beside narrow peaks and in dips. Those at the Fermi level are averaged over about 0.1 eV, so beside a steep edge they take in its tail.", "These states are calculated without spin–orbit coupling, which would split Au 5d."], "caution": "Some of these results are doubtful; see the notes after them.", "structure": {"cell": {"a": 5.772, "c": 4.733}, "sites": [["Mg", "1a", 0, 0, 0], ["Pd", "1d", "1/3", "2/3", 0.5], ["Au", "3j", 0.4984, 0.5016, 0], ["Au", "3k", 0.8346, 0.1654, 0.5]], "relaxed_in": "r²SCAN", "starting_structure": "a calculated one from the Alexandria database"}, "values": {"filled_shells": {"Pd 4d": {"electrons_per_atom": 9.5, "centre_eV": -2.24, "lower_mark_eV": -5.0, "upper_mark_eV": -1.0}, "Au 5d": {"electrons_per_atom": 9.8, "centre_eV": -4.48, "lower_mark_eV": -6.3, "upper_mark_eV": -2.4}}, "states_at_the_fermi_level_per_eV_per_atom": 0.36, "mean_states_per_eV_per_atom_in_ranges_from_the_fermi_level": {"−1.5 to 0 eV": 0.52, "−0.3 to 0 eV": 0.32, "0 to 0.3 eV": 0.34, "0 to 1.5 eV": 0.28}, "shares_at_the_fermi_level_percent": {"Au 5d": 20, "Pd 4d": 15, "the rest": 65}, "states_at_the_fermi_level_per_eV_per_atom_of_its_element": {"Pd 4d": 0.42, "Au 5d": 0.094}}, "ground_state": {"method": "r²SCAN", "program": "our DFT code", "energy_above_hull_meV_per_atom": 31, "magnetic_order": "none"}, "notes_on_the_results": {"notes": ["Within 1.5 eV of the Fermi level the density of states, per eV and atom and averaged over about 0.1 eV, is highest (1.10) at the lower end of that range. Within 1.5 eV of the Fermi level it is lowest (0.24) at +1.05 eV.", "The rest of the states lies in shells that aren't named, such as most elements' outer s, or in no orbital, as between the atoms. At the Fermi level it is so large that the named shells are a poor description. Most metals' empty p shells aren't projected on, so their neighbours' counts and shares take in part of that weight.", "The remaining notes are on the crystal's structure and ground state.", "Another structure of this formula, one built by analogy with a form of MgPtAu₆, in space group I4/mmm, lies 25 meV per atom below the crystal."]}, "run_times": {"this_property": ["Our DFT code, r²SCAN single point with density of states (8 atoms, 392 k-points, 2,366-point k-mesh for the density of states): 45 s on 4 vCPUs (AMD EPYC)."]}}